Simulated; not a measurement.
{"formula": "Sr2Fe2Si2C", "space_group": "C2/m", "property": "band gap", "method": {"name": "HSE06, without phonons or spin–orbit coupling", "program": "dft", "known_error": "In our tests HSE06 closed several narrow gaps, of up to 0.3 eV, and an optical one of 0.75 eV. A zero can also be false where the real crystal has a lower symmetry."}, "notes": ["The remaining notes are on the crystal's structure and ground state.", "r²SCAN puts the magnetic metals Cr, Fe and Co too low in energy beside many of their compounds, so one that has been made can seem unstable, most of all where that element is among its competing phases.", "r²SCAN can give a metal moments that are too large, or that the real one lacks, and can choose the wrong order."], "caution": "Some of these results are doubtful; see the notes after them.", "values": {"band_gap_eV": 0.0}, "structure": {"cell": {"a": 11.116, "b": 4.065, "c": 7.305, "beta": 127.08}, "sites": [["Sr", "4i", 0.4416, 0, 0.6931], ["Fe", "4i", 0.1855, 0, 0.0775], ["Si", "4i", 0.2001, 0, 0.7766], ["C", "2a", 0, 0, 0]], "relaxed_in": "r²SCAN", "starting_structure": "a calculated one, made by putting other elements into a structure from the Materials Project or the Crystallography Open Database and relaxing it with the learned potential PET-OMat"}, "ground_state": {"method": "r²SCAN", "program": "dft", "energy_above_hull_meV_per_atom": 106, "band_gap_eV": 0.0, "magnetic_order": "antiferromagnetic"}, "notes_on_the_results": {"notes": ["The moments change markedly in HSE06: one on Fe is 2.18 μB, against 1.26 μB in r²SCAN."]}, "run_times": {"this_property": ["HSE06 single point with band energies (7 atoms, 135 k-points, bands at 9 k-points, spin-polarised): 53 s on 16 vCPUs (AMD EPYC).", "HSE06 single point (7 atoms, 135 k-points, spin-polarised): 37 s on 16 vCPUs (AMD EPYC).", "Together these used 24 vCPU-minutes."]}}